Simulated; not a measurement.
{"material": "amorphous Ge₃₃Ti₂₇Si₂₄Ta₁₆ oxide", "nominal_atomic_percent": {"Ge": 10.71, "O": 67.53, "Si": 7.79, "Ta": 5.19, "Ti": 8.77}, "how_its_cells_were_made": "The learned potential PET-MAD-S 1.6 cooled 6 melts of about 100 atoms (starting temperature 3200 to 4400 K) at 71 to 96 K/ps, with its pressure corrected to DFT's, to 45% of their starting temperature, and then to 300 K in a few ps. VASP, in r²SCAN+rVV10 without spin, then relaxed each glass's atoms and volume at 0 K. Springs kept the hot anions from pairing. So fast a quench leaves more disorder than a real glass has, and the composition may really crystallise or unmix.", "cells": 6, "density": {"method": "The volume that VASP's r²SCAN+rVV10 gave after the learned potential's quench.", "known_error": "It was 4% from the measured density (root mean square) in 45 oxide glasses and dense films.", "g_per_cm3": 3.89}, "thermal_conductivity": {"method": "Calculated by the harmonic theory of Allen and Feldman, in r²SCAN+rVV10 without spin, by our plane-wave PAW DFT code. That relaxed each cell's atoms again at its volume, to 0.003 eV/Å, and found its force constants by perturbation theory, at 500 eV and Γ. They were interpolated to 4×4×4 wavevectors, with the long-ranged forces of the Born charges. A mode's diffusivity sums its couplings to the others by the heat flux, and we gave that sum's delta function a Gaussian's standard deviation of 1.2 to 1.3 meV, which is four spacings of the lower half of the modes. The modes have Bose–Einstein statistics, and the structure is frozen at every temperature. Anharmonicity, the long free paths of sound waves, any electrons' heat and a film's interfaces are left out.", "known_error": "It usually reads low, and it failed its check on films. For about 55 bulk oxide glasses at room temperature, it gave a median 0.8 of the measured value, and 0.65 to 1.1 for eight in ten. About a quarter of those were measured as diffusivities, which we multiplied by our own heat capacities. For 19 oxide and nitride films the median was 0.8 too, but that range was 0.5 to 1.6, and it predicted the changes between one laboratory's films no better than assuming none. In–Zn and In–Ga–Zn oxides read 0.45 to 0.75, and no oxide of Hf or Zr could be checked. Other temperatures are nearly unchecked, and the cold values can be much lower still, as Si₃N₄'s was at 100 K.", "numerical_tests": "In tests on three to fourteen oxide cells each, other k-points, a higher cutoff or HSE06 moved the value at 300 K by under 2%. Twice the atoms moved Al₂O₃'s by 2%, and SiO₂'s by −1 ± 8%. VASP's force constants, with our own sum, agreed within 3% in two cells.", "cautions": ["Some of these results are doubtful; see the notes after them."], "at_300_k_w_per_m_k": 0.641, "its_standard_error_over_the_cells": 0.02, "by_cell_at_300_k_w_per_m_k": {"1": 0.719, "2": 0.595, "3": 0.608, "4": 0.637, "5": 0.647, "6": 0.64}, "thermal_diffusivity_at_300_k_mm2_per_s": 0.333, "by_temperature_w_per_m_k": {"100 K": 0.361, "150 K": 0.472, "200 K": 0.546, "250 K": 0.6, "300 K": 0.641, "400 K": 0.697, "500 K": 0.733, "600 K": 0.755}, "notes_on_the_results": {"cautions": ["In cell 1, some interpolated modes away from Γ are imaginary, and are left out."]}}, "minimum_thermal_conductivity": {"method": "Cahill and Pohl's formula, for comparison, with the speeds of sound from Voigt's averages of VASP's r²SCAN+rVV10 elastic constants. For those a learned potential proposed how the ions follow a strain.", "known_error": "For about 75 oxides and nitrides, the value at 300 K was a median 1.0 times the measured one, and 0.7 to 1.6 for eight in ten. Such cells' Young's moduli average about a fifth under the measured ones, so the speeds are probably a tenth low.", "longitudinal_and_transverse_speeds_km_per_s": [3.97, 2.4], "at_300_k_w_per_m_k": 0.76, "at_high_temperature_w_per_m_k": 0.81}, "thermodynamics": {"method": "Our harmonic sums over the same r²SCAN+rVV10 modes of our DFT code, at constant volume.", "known_error": "They weren't checked against measurements. They leave out anharmonicity, expansion, the glass transition and the configurational entropy.", "heat_capacity_j_per_g_k": {"100 K": 0.204, "150 K": 0.303, "200 K": 0.382, "250 K": 0.445, "300 K": 0.496, "400 K": 0.566, "500 K": 0.611, "600 K": 0.64}, "vibrational_entropy_at_300_k_j_per_k_and_mole_of_atoms": 18.0, "zero_point_energy_mev_per_atom": 82.9}, "vibrations": {"method": "Our sums over the same harmonic r²SCAN+rVV10 modes and Allen–Feldman diffusivities of our DFT code, with the cells pooled. A participation ratio is 1 where all atoms share a mode's energy equally.", "known_error": "They weren't checked against measurements. In four cells of various glasses, VASP's wavenumbers agreed within about 5 cm⁻¹ (root mean square). So small a cell describes the lowest band poorly, and overstates a localised mode's participation ratio.", "columns": ["per cent of the modes", "their mean diffusivity in mm²/s", "per cent of the conductivity at 300 K", "their mean participation ratio at Γ", "per cent of the infrared intensity at Γ, by the Born charges of every cell"], "by_wavenumber_per_cm": {"0 to 100": [9.0, 0.637, 25.0, 0.33, 0.2], "100 to 200": [15.3, 0.442, 28.4, 0.44, 1.5], "200 to 300": [16.3, 0.339, 21.6, 0.43, 5.9], "300 to 400": [12.6, 0.23, 10.2, 0.38, 7.6], "400 to 500": [9.4, 0.167, 4.8, 0.27, 7.9], "500 to 600": [8.0, 0.133, 2.7, 0.2, 9.0], "600 to 700": [6.9, 0.139, 2.0, 0.17, 12.1], "700 to 800": [6.0, 0.174, 1.7, 0.14, 20.0], "800 to 900": [5.5, 0.229, 1.6, 0.16, 16.1], "900 to 1000": [5.8, 0.227, 1.3, 0.16, 11.5], "1000 to 1100": [4.1, 0.219, 0.7, 0.11, 6.2], "1100 to 1200": [1.1, 0.114, 0.1, 0.04, 2.0]}}, "dielectric_response": {"method": "Perturbation theory in r²SCAN+rVV10 by our DFT code, on a shifted 2×2×2 mesh, with the ions' part from the harmonic modes at Γ. One soft mode can dominate that part in a cell, so these are medians over every cell.", "known_error": "These weren't themselves checked against measurements. In 356 oxide cells both constants were a median 2% above those of a method in VASP, whose static constant erred by about 25% against measured oxides. That one was 1.6 to 1.8 times too high for five of nine films with much La or Zr, and only 0.4 to 0.6 of the four highest measured constants, those of Nb₂O₅, SrTa₂O₆, LaLuO₃ and a bismuth borate.", "electronic_dielectric_constant": 3.14, "static_dielectric_constant": 8.22, "mean_born_charges_e": {"Ge": 3.61, "O": -1.97, "Si": 3.6, "Ta": 5.42, "Ti": 4.24}}, "run_times": ["r²SCAN+rVV10 relaxation, perturbation theory with a field and Allen–Feldman sums in our DFT code, 6 runs (98 to 102 atoms): 412 to 763 s each on 16 vCPUs (AMD EPYC)."]}